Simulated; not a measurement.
{"material": "amorphous SiO₂/largely crystalline HfO₂ with an oxide layer of 75% Ga and 25% Sn", "family": "dipole layers between amorphous silica and largely crystalline hafnia", "design": {"dopant": "Ga", "codopant": "Sn", "share": 25}, "added_cations_1e14_per_cm2": {"Ga": 5.44, "Sn": 1.81}, "method": "Learned potentials made this structure. NEP89 quenched the two films, and PET-MAD relaxed them, and then, with every mass set to 25 u, melted the middle of the stack at 5000 K, held it at 3200 K for 4.5 ps, cooled it to 1400 K in 9 ps and then to 100 K, and relaxed it. r²SCAN at 500 eV (PAW, Γ point, dipole correction) then relaxed it for up to 12 steps, towards 0.12 eV/Å. Atoms tagged 0 stayed where the potentials put them, and those tagged 2 moved as one body. The undoped stacks' and crystalline oxides' values were calculated beforehand in the DFT code, with the same PAW files. A threshold shift is the vacuum step of a blank, which is the same stack with a layer of HfO₂, less this stack's.", "check_against_measurements": "This method missed its check: for six elements, differences between mean shifts were 0.32 V off, where 0.25 was allowed and predicting no change gives 0.44. That supports a large change's direction, and not its size. The other quantities are unchecked. No measured shift was compared for Ga. No measured shift was compared for Sn.", "limits": "There is no silicon channel, gate metal or fixed charge, and the layer was put at the interface by hand. The potentials have no explicit long-range electrostatics. PET-MAD's energies favour large dipoles more than r²SCAN's do, so it probably exaggerates differences between layers. The slab's free faces can set its gap. The melt's height is fixed by an assumed volume for each oxide, which the added thickness mostly repeats.", "note": "This is one small glass. Its step scatters from glass to glass by 0.6 to 1.2 V, depending on the layer, so only the mean of many is a prediction. A state's shares are as the DFT code divides it among the atoms, and another division would give other shares.", "zero_of_the_shifts": "The blank only adds HfO₂ to HfO₂, which should shift nothing, yet its vacuum step lies 0.26 ± 0.05 V from that of the stack with no layer, for an unknown cause. So the zero of these shifts is unsure by about that much, and those from the blank were mostly more negative than the measured ones.", "threshold_shift_of_all_cells_V": {"mean": 0.078, "standard_error": 0.067, "cells": 119, "mean_from_the_stack_with_no_layer": 0.344}, "r2SCAN": {"vacuum_step_hafnia_less_silica_eV": -1.118, "slab_gap_eV": 3.236, "highest_filled_state_shares": {"Si": 0.0, "O": 0.94, "Hf": 0.06, "Sn": 0.0, "Ga": 0.0}, "lowest_empty_state_shares": {"Si": 0.04, "O": 0.57, "Hf": 0.05, "Sn": 0.12, "Ga": 0.23}, "threshold_shift_V": -0.39, "largest_force_left_eV_per_angstrom": 0.112, "dopants": {"Ga": {"effective_coordination_number": 4.07, "oxygen_bond_angstrom": 1.861, "share_of_its_oxygens_on_Si": 0.5, "share_of_its_oxygens_on_Hf": 0.44}, "Sn": {"effective_coordination_number": 5.66, "oxygen_bond_angstrom": 2.067, "share_of_its_oxygens_on_Si": 0.25, "share_of_its_oxygens_on_Hf": 0.83}}, "Si_O_Si_bridges": 40, "oxygens_on_one_Si": 17, "O_O_bonds": 0}, "structure_from_the_learned_potentials": {"cell_angstrom": [10.5, 10.5, 29.0], "elements": "Si O O O O O O Si O Si O O Si O Si Si O O O O O O O Si O Si Si Si O Si O O Si O Si O O O Si Si O O O O O O Si Si O O O O O O Si Si O O O O O Si Si O O O O Si O Si O Si O Hf Hf O Hf Hf Hf O O Hf Hf O O Hf Hf O Hf O O O O O O O Hf O Hf Hf O O O Hf O O O O O O Hf O O Hf O O O Hf O O O Hf O O O Hf O Hf O O O O O O O Hf Hf O Hf Hf O O O O O Sn O Ga O O O O O O O Ga O O Sn Ga Ga O Ga Ga O", "tags": "000101010101000101100110101010011100000101101001111000110010110010111110122221212221221211212122211112212211221111111222222112211121212112212111111111111111111111111", "positions_angstrom": [[4.192, 7.309, 6.527], [10.113, 2.678, 7.203], [5.676, 0.878, 5.405], [1.244, 8.404, 15.399], [7.445, 2.252, 6.911], [3.478, 10.384, 11.946], [2.158, 2.069, 6.682], [3.672, 8.789, 11.546], [2.629, 6.923, 6.3], [2.554, 1.097, 12.633], [1.363, 6.406, 8.628], [1.437, 6.044, 11.268], [7.486, 5.762, 8.862], [6.693, 7.176, 8.748], [5.198, 10.013, 6.224], [8.225, 0.355, 10.042], [8.448, 8.192, 6.661], [7.88, 5.171, 10.294], [3.904, 8.01, 12.976], [10.499, 6.681, 6.26], [5.989, 3.708, 5.537], [3.758, 3.365, 10.102], [10.494, 7.702, 12.797], [3.377, 1.341, 7.477], [9.197, 2.044, 18.632], [1.363, 6.176, 7.0], [8.629, 10.17, 16.29], [5.959, 2.256, 6.287], [6.841, 1.238, 13.197], [1.162, 3.162, 7.363], [6.44, 9.789, 7.245], [7.29, 5.317, 12.779], [1.294, 7.166, 10.081], [9.07, 10.347, 11.36], [8.837, 1.728, 7.508], [5.156, 6.067, 6.168], [8.263, 9.516, 9.064], [6.666, 4.734, 7.908], [5.213, 7.354, 9.365], [8.315, 4.628, 11.762], [4.788, 8.552, 5.621], [5.873, 3.33, 11.353], [4.973, 5.798, 10.09], [4.737, 2.256, 7.388], [6.852, 0.946, 10.688], [1.644, 3.34, 8.919], [6.424, 5.077, 6.313], [6.9, 2.149, 11.817], [8.303, 3.004, 11.829], [3.352, 2.364, 13.372], [1.888, 1.844, 11.312], [8.926, 6.031, 8.178], [8.643, 1.626, 9.116], [3.774, 10.405, 6.893], [4.687, 4.388, 10.918], [4.036, 3.818, 13.643], [4.245, 7.67, 8.125], [7.83, 5.786, 5.813], [4.977, 8.458, 10.547], [1.404, 4.589, 6.677], [2.431, 8.258, 10.59], [7.886, 7.92, 18.264], [8.938, 6.659, 6.668], [8.978, 0.225, 6.896], [9.783, 5.129, 12.244], [2.813, 1.052, 8.975], [10.321, 7.846, 10.1], [2.5, 2.379, 9.905], [9.051, 9.747, 14.69], [0.528, 6.085, 12.595], [1.2, 5.804, 14.023], [8.029, 9.513, 7.453], [3.649, 4.86, 14.961], [9.506, 1.564, 23.168], [4.258, 9.398, 22.067], [0.759, 7.958, 23.592], [6.007, 1.562, 23.169], [2.34, 6.548, 15.535], [9.506, 6.814, 23.167], [4.343, 9.532, 19.873], [2.508, 8.281, 21.775], [7.756, 9.4, 22.07], [2.508, 6.81, 23.164], [3.994, 6.895, 19.082], [0.754, 5.518, 23.534], [0.757, 4.147, 22.066], [7.91, 3.394, 18.12], [7.752, 5.52, 23.541], [0.701, 2.921, 18.06], [3.987, 1.551, 19.423], [7.758, 2.712, 23.594], [9.042, 6.722, 14.894], [6.007, 3.033, 21.779], [1.486, 1.771, 16.612], [7.758, 7.962, 23.595], [4.256, 7.959, 23.593], [7.756, 4.15, 22.068], [4.37, 4.497, 19.962], [5.569, 0.833, 15.781], [5.889, 0.457, 19.465], [7.89, 8.858, 16.878], [2.507, 3.03, 21.774], [4.255, 2.709, 23.593], [2.458, 0.143, 19.49], [7.752, 0.271, 23.543], [9.495, 0.311, 21.583], [7.864, 8.327, 12.629], [6.185, 7.678, 18.172], [0.76, 2.709, 23.592], [2.503, 0.306, 21.582], [2.306, 5.648, 19.3], [7.696, 10.167, 19.776], [1.839, 6.119, 17.288], [4.415, 3.179, 18.371], [3.777, 0.11, 15.372], [0.821, 9.565, 20.028], [1.584, 0.478, 13.766], [0.758, 9.397, 22.066], [9.506, 8.285, 21.779], [6.002, 0.31, 21.583], [0.754, 0.268, 23.536], [4.257, 4.148, 22.066], [2.504, 5.556, 21.581], [0.968, 1.426, 19.35], [9.837, 4.197, 17.239], [6.007, 6.811, 23.168], [6.001, 5.559, 21.581], [5.915, 6.006, 19.477], [6.082, 6.643, 14.831], [0.93, 6.963, 19.75], [4.258, 0.268, 23.538], [9.344, 8.44, 18.9], [6.008, 8.284, 21.779], [5.434, 10.291, 17.544], [9.495, 5.56, 21.582], [9.625, 6.318, 19.654], [1.879, 0.045, 15.767], [9.507, 3.035, 21.779], [2.507, 1.561, 23.166], [9.704, 0.004, 19.252], [4.257, 5.517, 23.537], [5.007, 2.658, 16.476], [7.743, 4.525, 19.749], [0.576, 4.42, 19.79], [7.604, 0.906, 16.146], [4.324, 8.535, 17.905], [8.558, 6.421, 17.757], [8.988, 5.478, 16.244], [9.982, 10.426, 17.134], [2.63, 9.669, 17.707], [5.664, 4.864, 17.749], [6.112, 9.577, 14.555], [6.377, 2.271, 18.781], [3.96, 7.73, 16.007], [7.643, 7.122, 19.893], [7.526, 10.035, 13.411], [3.943, 4.761, 12.324], [7.606, 4.247, 16.113], [5.704, 4.693, 15.673], [7.547, 6.796, 13.713], [9.433, 8.562, 11.468], [2.545, 3.817, 18.176], [4.953, 8.164, 14.474], [10.156, 8.211, 14.574], [5.569, 3.517, 14.078]]}, "structure_after_r2SCAN": {"cell_angstrom": [10.5, 10.5, 29.0], "elements": "Si O O O O O O Si O Si O O Si O Si Si O O O O O O O Si O Si Si Si O Si O O Si O Si O O O Si Si O O O O O O Si Si O O O O O O Si Si O O O O O Si Si O O O O Si O Si O Si O Hf Hf O Hf Hf Hf O O Hf Hf O O Hf Hf O Hf O O O O O O O Hf O Hf Hf O O O Hf O O O O O O Hf O O Hf O O O Hf O O O Hf O O O Hf O Hf O O O O O O O Hf Hf O Hf Hf O O O O O Sn O Ga O O O O O O O Ga O O Sn Ga Ga O Ga Ga O", "tags": "000101010101000101100110101010011100000101101001111000110010110010111110122221212221221211212122211112212211221111111222222112211121212112212111111111111111111111111", "positions_angstrom": [[4.192, 7.309, 6.527], [10.113, 2.678, 7.203], [5.676, 0.878, 5.405], [1.26, 8.46, 15.112], [7.445, 2.252, 6.911], [3.49, 10.465, 11.821], [2.158, 2.069, 6.682], [3.647, 8.873, 11.42], [2.629, 6.923, 6.3], [2.499, 1.11, 12.521], [1.363, 6.406, 8.628], [1.474, 6.162, 11.168], [7.486, 5.762, 8.862], [6.693, 7.176, 8.748], [5.198, 10.013, 6.224], [8.125, 0.382, 10.006], [8.448, 8.192, 6.661], [7.849, 5.202, 10.304], [3.787, 8.05, 12.824], [10.499, 6.681, 6.26], [5.989, 3.708, 5.537], [3.788, 3.321, 10.005], [10.411, 7.689, 12.569], [3.377, 1.341, 7.477], [9.26, 2.092, 18.229], [1.363, 6.176, 7.0], [8.672, 10.272, 15.908], [5.959, 2.256, 6.287], [6.695, 1.253, 13.062], [1.162, 3.162, 7.363], [6.44, 9.789, 7.245], [7.432, 5.19, 12.837], [1.307, 7.278, 9.994], [8.859, 10.344, 11.395], [8.837, 1.728, 7.508], [5.156, 6.067, 6.168], [8.263, 9.516, 9.064], [6.666, 4.734, 7.908], [5.213, 7.354, 9.365], [8.359, 4.556, 11.706], [4.788, 8.552, 5.621], [5.884, 3.428, 11.216], [4.931, 5.825, 10.04], [4.737, 2.256, 7.388], [6.73, 0.986, 10.568], [1.644, 3.34, 8.919], [6.424, 5.077, 6.313], [6.806, 2.196, 11.71], [8.272, 2.933, 11.722], [3.248, 2.38, 13.284], [1.811, 1.881, 11.241], [8.926, 6.031, 8.178], [8.643, 1.626, 9.116], [3.774, 10.405, 6.893], [4.637, 4.406, 10.813], [3.936, 3.83, 13.499], [4.245, 7.67, 8.125], [7.83, 5.786, 5.813], [4.993, 8.505, 10.5], [1.404, 4.589, 6.677], [2.431, 8.388, 10.431], [7.962, 7.999, 17.881], [8.938, 6.659, 6.668], [8.978, 0.225, 6.896], [9.87, 5.031, 12.027], [2.813, 1.052, 8.975], [10.358, 7.998, 9.913], [2.497, 2.378, 9.875], [9.051, 9.813, 14.31], [0.501, 6.096, 12.437], [1.135, 5.818, 13.873], [8.029, 9.513, 7.453], [3.636, 4.891, 14.781], [9.574, 1.65, 22.75], [4.326, 9.484, 21.649], [0.827, 8.045, 23.173], [6.075, 1.649, 22.75], [2.346, 6.632, 15.274], [9.574, 6.9, 22.748], [4.403, 9.627, 19.475], [2.576, 8.367, 21.356], [7.824, 9.487, 21.652], [2.576, 6.897, 22.746], [4.072, 6.978, 18.701], [0.822, 5.604, 23.115], [0.825, 4.233, 21.647], [7.971, 3.432, 17.721], [7.82, 5.606, 23.122], [0.776, 3.02, 17.716], [4.059, 1.637, 19.044], [7.826, 2.799, 23.176], [9.028, 6.836, 14.627], [6.075, 3.119, 21.36], [1.641, 1.813, 16.356], [7.826, 8.048, 23.176], [4.324, 8.045, 23.174], [7.824, 4.236, 21.65], [4.448, 4.589, 19.562], [5.617, 0.93, 15.284], [5.964, 0.542, 19.036], [7.957, 8.961, 16.517], [2.575, 3.117, 21.355], [4.323, 2.796, 23.174], [2.506, 0.28, 19.093], [7.82, 0.357, 23.124], [9.563, 0.398, 21.165], [7.753, 8.249, 12.292], [6.262, 7.75, 17.783], [0.828, 2.795, 23.174], [2.571, 0.393, 21.164], [2.387, 5.758, 18.948], [7.759, 10.222, 19.357], [1.788, 6.223, 16.994], [4.459, 3.256, 17.994], [3.826, 0.128, 14.98], [0.896, 9.662, 19.607], [1.478, 0.448, 13.558], [0.826, 9.483, 21.648], [9.574, 8.371, 21.361], [6.07, 0.396, 21.164], [0.822, 0.354, 23.117], [4.325, 4.234, 21.647], [2.572, 5.642, 21.163], [1.008, 1.556, 19.04], [9.904, 4.23, 16.832], [6.075, 6.897, 22.749], [6.069, 5.646, 21.162], [6.014, 6.077, 19.076], [6.027, 6.674, 14.521], [1.012, 7.057, 19.451], [4.326, 0.354, 23.12], [9.436, 8.515, 18.486], [6.076, 8.37, 21.361], [5.493, 10.375, 17.124], [9.563, 5.646, 21.163], [9.72, 6.41, 19.259], [1.931, 0.068, 15.53], [9.575, 3.121, 21.361], [2.575, 1.648, 22.747], [9.767, 0.074, 18.855], [4.325, 5.603, 23.119], [5.068, 2.681, 16.143], [7.805, 4.596, 19.332], [0.621, 4.52, 19.382], [7.646, 1.006, 15.796], [4.418, 8.636, 17.569], [8.612, 6.49, 17.371], [9.046, 5.515, 15.881], [10.068, 10.507, 16.697], [2.691, 9.725, 17.357], [5.715, 4.937, 17.356], [6.184, 9.556, 14.221], [6.438, 2.363, 18.428], [3.972, 7.791, 15.746], [7.729, 7.213, 19.507], [7.564, 10.051, 13.045], [3.824, 4.756, 12.173], [7.657, 4.288, 15.731], [5.76, 4.747, 15.328], [7.532, 6.838, 13.482], [9.323, 8.525, 11.248], [2.607, 3.933, 17.814], [4.94, 8.242, 14.231], [10.163, 8.292, 14.326], [5.498, 3.506, 13.805]]}, "run_times": ["melt and quench of 2 cells with the learned potential PET-MAD, 64 runs (165 atoms): 4,170 to 7,216 s each on 4 vCPUs (AMD EPYC).", "r²SCAN relaxation, 128 runs (165 atoms): 129 to 1,462 s each on 16 vCPUs (AMD EPYC, Intel Xeon).", "HSE06 single point, 4 runs (165 atoms): 573 to 1,313 s each on 16 vCPUs (AMD EPYC, Intel Xeon)."]}